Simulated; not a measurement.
{"formula": "Cs2LiVO4", "space_group": "Cmc2_1", "property": "second-order optical susceptibility", "method": {"name": "r²SCAN perturbation theory to third order, for the electrons at low frequency with the ions held", "program": "The DFT code, with our own scripts for the figures over directions", "known_error": "In our tests on 17 crystals with gaps over 1.5 eV in r²SCAN, a main entry was typically 15% from the one measured with infrared light and at worst 3 times it, in NaNO₂, and small entries were far rougher."}, "notes": ["The response has local fields but no excitons, and keeps r²SCAN's own gap, which is about 4.4 eV on its k-mesh, though a mesh can miss the band edges.", "d is half of χ⁽²⁾, in Voigt's notation with x, y and z along a, b and c. Symmetry, and Kleinman's at low frequency, gives the entries that aren't listed, and all change sign in the inverted crystal.", "A powder's d is Kurtz and Perry's root mean square over orientations, which ignores phase matching. The largest d is a size, without its sign.", "Miller's ratio is the powder's d over the cube of the mean linear susceptibility.", "The remaining notes are on the crystal's structure and ground state.", "In a chromate or an alkali metal's vanadate, the gap in r²SCAN can be too wide, as four were by 15 to 23% in our tests."], "structure": {"cell": {"a": 6.029, "b": 12.244, "c": 8.2}, "sites": [["Cs", "4a", 0, 0.0704, 0], ["Cs", "4a", 0, 0.3935, 0.1363], ["Li", "4a", 0, 0.2044, 0.4144], ["V", "4a", 0, 0.2999, 0.6961], ["O", "4a", 0, 0.1629, 0.6508], ["O", "4a", 0, 0.3612, 0.5084], ["O", "8b", 0.2344, 0.3356, 0.8021]], "relaxed_in": "r²SCAN", "starting_structure": "a measured one from the Crystallography Open Database"}, "values": {"powder_d_pm_per_V": 1.95, "largest_d_with_pump_and_harmonic_polarised_alike_pm_per_V": 3.06, "light_polarised_for_that_d": "at θ = 59° from z and φ = 0° from x", "d_pm_per_V": {"d31": 2.94, "d33": -2.06, "d32": -0.75}, "refractive_indices_for_light_polarised": {"along a": 1.724, "along b": 1.706, "along c": 1.72}, "miller_ratio_pm_per_V": 0.265}, "ground_state": {"method": "r²SCAN", "program": "dft", "energy_above_hull_meV_per_atom": 0, "magnetic_order": "none"}, "run_times": {"this_property": ["r²SCAN DFPT Raman tensors and χ⁽²⁾ with their ground state (16 atoms, 18 k-points, 48-point k-mesh for the density and further k-points of its own for the field's response): 67 s on 16 vCPUs (Intel Xeon)."]}}